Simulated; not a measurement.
{"formula": "Ga2Se3", "space_group": "I4_1md", "property": "relaxed structure and formation energy", "method": {"name": "r²SCAN+rVV10", "program": "dft", "known_error": "On compounds with a large volume per atom in our tests, it missed measured formation enthalpies by 0.06 eV per atom and volumes by 1.7% on average. Its competing phases and elements may have used one too. Put on one zero, their energies agreed within 0.13 meV per atom in nine of ten, but about one magnetic run in fifty ended in another state."}, "notes": ["A learned potential took the relaxation's first steps, and DFT finished it. No distortion of lower symmetry was looked for, except any that an order of spins or orbitals brings, so the crystal may be unstable against one.", "The hull is built from a list of measured and predicted phases of these elements, in the same method. Most of those were relaxed by a learned potential and then loosely by DFT, which in a few left the potential's cell as it was.", "A label such as Se1 counts that element's sites, in the structure's order.", "The formation energy is relative to α-Ga and trigonal Se.", "The gap in r²SCAN+rVV10 is typically 20 to 30% too narrow, by our tests."], "structure": {"cell": {"a": 7.072, "c": 10.95}, "sites": [["Ga", "8b", 0, 0.2328, 0], ["Se", "4a", 0, 0, 0.6212], ["Se", "8b", 0, 0.2454, 0.22]], "relaxed_in": "r²SCAN+rVV10", "before_relaxation": {"source": "a calculated one from the Open Quantum Materials Database", "space_group": "I4_1md", "cell": {"a": 7.181, "c": 11.292}, "sites": [["Ga", "8b", 0, 0.2323, 0], ["Se", "4a", 0, 0, 0.6253], ["Se", "8b", 0, 0.2453, 0.2172]]}}, "values": {"formation_energy_eV_per_atom": -0.667, "energy_above_hull_meV_per_atom": 27, "cohesive_energy_eV_per_atom": 3.5, "band_gap_eV": 2.28, "gap_is_direct": false, "least_direct_gap_eV": 2.3, "density_g_per_cm3": 4.56, "volume_Å3_per_atom": 27.38, "magnetic_order": "none", "dimensions_of_bonding": 3, "is_polar": true, "nearest_neighbours_Å": {"Ga–Se": 2.36}, "neighbours": {"Ga": "4 Se (1 at 2.36, 1 at 2.41 and 2 at 2.46 Å) [GaSe₄ tetrahedron, angles 94 to 125°]", "Se1": "2 Ga at 2.36 Å (107° apart)", "Se2": "3 Ga (1 at 2.41 and 2 at 2.46 Å)"}, "shortest_distances_of_other_pairs_Å": {"Ga–Ga": 3.29}, "lowest_mixture_of_other_formulas": [{"formula": "Ga7Se10", "space_group": "R32", "share_of_atoms": 0.971, "formation_energy_eV_per_atom": -0.69, "structure_is_by_analogy": true}, {"formula": "Se", "share_of_atoms": 0.029}], "energy_above_that_mixture_meV_per_atom": 3}, "measured": ["Measured on Ga2Se3 (β, Cc): band gap 1.98 eV (300 K, electrical).", "Measured on Ga2Se3 (phase not stated): band gap 1.9 eV.", "Measured on Ga2Se3 (β, Cc): band gap 2.04 eV (77 K, indirect, electroabsorption).", "Measured on Ga2Se3 (phase not stated): cohesive energy 3.37 eV per atom (heats of formation).", "Measured on Ga2Se3 (phase not stated): formation enthalpy -406 kJ/mol (298 K, emf cell).", "Measured on Ga2Se3 (cubic, F-43m): formation enthalpy -408.8 kJ/mol (298 K).", "Measured on Ga2Se3 (phase not stated): formation enthalpy -405.85 kJ/mol (298 K).", "Measured on Ga2Se3 (α, sphalerite, F-43m): smallest direct gap 2.1 eV.", "Measured on Ga2Se3 (Cc): volume 24.56 Å³/atom (diffraction)."], "notes_on_the_results": {"notes": ["Through its 4 Se, Ga shares an edge with 1 Ga, and corners with 5 Ga (Ga–Se–Ga 99 to 107°).", "The crystal lies 27 meV per atom above another structure of this formula, a measured one (COD 2020137) in space group Cc. That structure has a formation energy of −0.694 eV per atom and 24.6 Å³ per atom, and is listed with 10 atoms in its primitive cell. On its own mesh of k-points, that structure's gap is 1.6 eV in r²SCAN+rVV10.", "No moments survive from a start with parallel spins.", "The band gap is indirect, from Γ to the zone-boundary point k = (0.5, 0, 0.5). The least direct gap lies at Γ. Here k is in the reciprocal axes of the conventional cell."]}, "run_times": {"relaxation_and_ground_state": ["The learned potential PET-MAD, first guess at the structure, which DFT may not use (10 atoms): 12 s on 4 vCPUs (AMD EPYC).", "r²SCAN+rVV10 single point, 2 runs (10 atoms): 14 s (32 k-points, spin-polarised) and 15 s (144 k-points) on 4 vCPUs (AMD EPYC).", "r²SCAN+rVV10 relaxation (10 atoms, 32 k-points, 6 steps): 16 s on 4 vCPUs (AMD EPYC).", "r²SCAN+rVV10 single point with band energies, 2 runs (10 atoms, 75 k-points): 17 s (bands at 18 k-points) and 22 s (bands at 42 k-points) on 4 vCPUs (AMD EPYC).", "Together these used 6.4 vCPU-minutes."]}}